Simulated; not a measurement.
{"formula": "Y2PtZn", "space_group": "Amm2", "property": "relaxed structure and formation energy", "method": {"name": "r²SCAN", "program": "dft", "known_error": "On alloys and other crystals with few anions or none in our tests, it missed measured formation enthalpies by 0.05 eV per atom and volumes by 1.5% on average. Its competing phases and elements may have used any of our builds. Put on one zero, their energies agreed within 0.13 meV per atom in nine of ten, but about one magnetic run in fifty ended in another state."}, "notes": ["A learned potential took the relaxation's first steps, and DFT finished it. No distortion of lower symmetry was looked for, except any that an order of spins or orbitals brings, so the crystal may be unstable against one.", "The values with spin–orbit coupling rest on a further run, with no atom moved. All the others leave it out.", "The hull is built from a list of measured and predicted phases of these elements, in the same method. Most of those were relaxed by a learned potential and then loosely by DFT, which in a few left the potential's cell as it was.", "In our tests the cohesive energies of 22 transition metals missed by 0.4 eV per atom on average, and a compound carries its elements' errors in proportion.", "The states at the Fermi level are averaged over about 0.1 eV.", "A label such as Y1 counts that element's sites, in the structure's order.", "The formation energy is relative to hcp Y (ferromagnetic in r²SCAN, unlike the real metal; the moments lower that metal by about 40 meV per Y atom), fcc Pt and hcp Zn."], "values": {"formation_energy_eV_per_atom": -0.87, "energy_above_hull_meV_per_atom": 14, "cohesive_energy_eV_per_atom": 4.72, "band_gap_eV": 0.0, "states_at_fermi_level_per_eV_per_atom": 0.76, "unenhanced_sommerfeld_coefficient_mJ_per_K2_per_mol_of_atoms": 1.78, "density_g_per_cm3": 8.02, "volume_Å3_per_atom": 22.68, "magnetic_order": "none", "formation_energy_with_spin_orbit_eV_per_atom": -0.861, "band_gap_with_spin_orbit_eV": 0.0, "states_at_fermi_level_with_spin_orbit_per_eV_per_atom": 0.76, "dimensions_of_bonding": 3, "is_polar": true, "nearest_neighbours_Å": {"Pt–Zn": 2.73, "Y–Pt": 2.97, "Y–Zn": 2.99}, "neighbours": {"Y1": "3 Pt (2 at 2.97 and 1 at 3.06 Å), 4 Zn at 3.01 Å and 8 Y (2 at 3.72, 4 at 3.76 and 2 at 3.83 Å)", "Y2": "3 Zn (2 at 2.99 and 1 at 3.04 Å), 4 Pt at 3.02 Å and 8 Y (2 at 3.72, 4 at 3.76 and 2 at 3.83 Å)", "Pt": "2 Zn at 2.73 Å and 7 Y (2 at 2.97, 4 at 3.02 and 1 at 3.06 Å)", "Zn": "2 Pt at 2.73 Å and 7 Y (2 at 2.99, 4 at 3.01 and 1 at 3.04 Å)"}, "shortest_distances_of_other_pairs_Å": {"Pt–Pt": 3.83, "Zn–Zn": 3.83}, "lowest_mixture_of_other_formulas": [{"formula": "Y5Pt3", "space_group": "P4/ncc", "share_of_atoms": 0.444, "formation_energy_eV_per_atom": -1.088, "structure_is_from": "Alexandria"}, {"formula": "YZn2", "space_group": "Imma", "share_of_atoms": 0.333, "formation_energy_eV_per_atom": -0.453, "structure_is_by_analogy": true}, {"formula": "Y4Pt3Zn", "space_group": "Pmm2", "share_of_atoms": 0.222, "formation_energy_eV_per_atom": -1.117, "structure_is_from": "Alexandria"}], "energy_above_that_mixture_meV_per_atom": 13}, "structure": {"cell": {"a": 4.439, "b": 3.831, "c": 10.67}, "sites": [["Y", "2a", 0, 0, 0], ["Y", "2b", 0.5, 0, 0.2794], ["Pt", "2a", 0, 0, 0.7133], ["Zn", "2b", 0.5, 0, 0.5646]], "relaxed_in": "r²SCAN", "before_relaxation": {"source": "a calculated one from the Alexandria database", "space_group": "Amm2", "cell": {"a": 4.482, "b": 3.83, "c": 10.701}, "sites": [["Y", "2a", 0, 0, 0], ["Y", "2b", 0.5, 0, 0.2811], ["Pt", "2a", 0, 0, 0.7148], ["Zn", "2b", 0.5, 0, 0.5644]]}}, "notes_on_the_results": {"notes": ["The crystal lies 14 meV per atom above another structure of this formula, one from Alexandria in space group P2_1/m. That structure has a formation energy of −0.884 eV per atom and 22.6 Å³ per atom, and is listed with 8 atoms in its primitive cell. On its own mesh of k-points, that structure's gap is zero in r²SCAN.", "No lower state came from starting with parallel or opposed spins."]}, "run_times": {"relaxation_and_ground_state": ["The learned potential PET-MAD, first guess at the structure, which DFT may not use (4 atoms): 12 s on 4 vCPUs (AMD EPYC).", "r²SCAN single point, 11 runs: from 7 s (4 atoms, 420 k-points, light settings) to 47 s (8 atoms, 192 k-points, spin-polarised, light settings) on 4 vCPUs, summing to 4.3 min.", "r²SCAN relaxation (4 atoms, 420 k-points, 5 steps): 16 s on 4 vCPUs (Intel Xeon).", "r²SCAN relaxation (4 atoms, 2,352 k-points, 5 steps): 15 s on 16 vCPUs (AMD EPYC).", "r²SCAN single point with band energies (4 atoms, 480 k-points, bands at 369 k-points): 16 s on 4 vCPUs (Intel Xeon).", "r²SCAN single point with density of states (4 atoms, 1,944 k-points): 11 s on 16 vCPUs (AMD EPYC).", "r²SCAN+SOC single point with density of states (4 atoms, 1,944 k-points): 33 s on 16 vCPUs (AMD EPYC).", "Together these used 36 vCPU-minutes."]}}